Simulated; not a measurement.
{"formula": "La3CoSn3", "space_group": "C2/m", "property": "altermagnetism and spin splitting", "method": {"name": "r²SCAN", "program": "dft", "known_error": "Its classing of a given order agreed with a second analysis for all 137 antiferromagnets in our tests, so it is as sure as the calculated order and structure."}, "notes": ["These values belong to the calculated collinear order, which may well not be the real one, and another order would have others.", "In the calculated order, spins are opposed in all of the Co–Co pairs at 3.57 Å and in none at 4.70 Å. The real crystal's pattern can be another.", "The values leave out spin–orbit coupling.", "The remaining notes are on the crystal's structure and ground state.", "r²SCAN puts the magnetic metals Cr, Fe and Co too low in energy beside many of their compounds, so one that has been made can seem unstable, most of all where that element is among its competing phases.", "r²SCAN can give a metal moments that are too large, or that the real one lacks, and can choose the wrong order."], "caution": "The crystal's structure or ground state is in some doubt; see the notes after the results.", "structure": {"cell": {"a": 11.865, "b": 4.702, "c": 15.475, "beta": 110.56}, "sites": [["La", "4i", 0.0372, 0, 0.3871], ["La", "4i", 0.0948, 0, 0.9174], ["La", "4i", 0.2486, 0, 0.228], ["Co", "4i", 0.2655, 0, 0.5902], ["Sn", "4i", 0.3525, 0, 0.4514], ["Sn", "4i", 0.3756, 0, 0.9254], ["Sn", "4i", 0.4509, 0, 0.7562]], "relaxed_in": "r²SCAN", "starting_structure": "a guess, made by putting other elements into a known structure and scaling its cell"}, "values": {"is_altermagnet": false, "largest_spin_moment_within_a_sphere_μB": 1.83}, "ground_state": {"method": "r²SCAN", "program": "dft", "energy_above_hull_meV_per_atom": 84, "magnetic_order": "antiferromagnetic"}, "notes_on_the_results": {"notes": ["It isn't an altermagnet, since an inversion takes one spin's atoms to the other's, which makes the two spins' bands the same at every k-point. None of the orders that were searched is one.", "The remaining notes are on the crystal's structure and ground state.", "A non-collinear magnetic order, of which none was calculated, is likely to be lower."]}}